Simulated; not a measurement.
{"formula": "URu2Si2", "space_group": "I4/mmm", "property": "the optical frequencies, with the atoms that move in each", "method": {"name": "lattice dynamics at Γ, starting from the crystal as relaxed in PBE", "program": "our DFT code", "run_in": "PBE", "as_run": ["Our DFT code calculated the vibrations at Γ by perturbation theory in PBE, for the relaxed crystal, in its magnetic order and averaged over that order's domains."], "in_general": "The harmonic frequencies at the zone centre of the primitive cell are calculated in the ground state's own method and magnetic order, for a metal or an insulator. They leave out the longitudinal shift, anharmonicity and the rest of the zone, so they can't show that a crystal is stable. Against 15 or more crystals' measurements, r²SCAN's and HSE06's highest frequency was typically 2 or 3% off, more if soft. Our DFT code gives the force constants, or VASP the forces on displaced atoms, from which our own scripts take them. The scripts impose the crystal's symmetry and the acoustic sum rule, and find the modes."}, "notes": ["Our DFT code calculated the vibrations at Γ by perturbation theory in PBE, for the relaxed crystal, in its magnetic order and averaged over that order's domains."], "structure": {"cell": {"a": 4.151, "c": 9.569}, "sites": [["U", "2a", 0, 0, 0], ["Ru", "4d", 0, 0.5, 0.25], ["Si", "4e", 0, 0, 0.3733]], "relaxed_in": "PBE", "starting_structure": "a measured one from the Crystallography Open Database"}, "values": {"lowest_optical_vibration_at_Γ_in_cm⁻¹": 99, "highest_vibration_at_Γ_without_the_longitudinal_shift_in_cm⁻¹": 438}, "notes_on_the_results": {"notes": ["Optical vibrations at Γ in cm⁻¹, each with the element that has the largest share of its kinetic energy: 99 (52% U), 108 (×2, 52% U), 153 (100% Ru), 203 (×2, 75% Ru), 328 (82% Si), 363 (×2, 83% Si), 379 (×2, 75% Si), 438 (100% Si).", "Each element's frequency in cm⁻¹, if one of its atoms moved in every primitive cell, all in step, with the other atoms held, as a root mean square over sites and directions: U 79, Ru 197 and Si 351. The root mean square of all the frequencies at Γ, with the three acoustic ones as zero, is 257 cm⁻¹."]}, "run_times": {"this_calculation": ["Our DFT code, PBE DFPT Γ-point phonons with their ground state (10 atoms, 576 k-points, spin-polarised): 15 min on 16 vCPUs (AMD EPYC)."]}}